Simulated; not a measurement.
{"formula": "SrAgF4", "space_group": "I4/mcm", "property": "magnetic ground state among collinear orders", "method": {"name": "r²SCAN", "program": "dft", "known_error": "On insulators without a U in our tests, it told rightly whether a magnet has a net moment or is an antiferromagnet in 124 of 135, missed measured ordered moments by 0.4 μB on average, and gave an order to 9 of 22 that really have none. Its competing phases and elements may have used one too. Put on one zero, their energies agreed within 0.13 meV per atom in nine of ten, but about one magnetic run in fifty ended in another state."}, "notes": ["The moments are spins alone, and a site's is that within a sphere whose radius is about 0.4 of its atom's shortest bond."], "caution": "Some of these results are doubtful; see the notes after them.", "structure": {"cell": {"a": 5.756, "c": 11.136}, "sites": [["Ag", "4d", 0, 0.5, 0], ["Sr", "4a", 0, 0, 0.25], ["F", "16l", 0.1873, 0.6873, 0.129]], "relaxed_in": "r²SCAN", "starting_structure": "a calculated one, made by putting other elements into a structure from the Materials Project or the Crystallography Open Database and relaxing it with the learned potential PET-OMat"}, "values": {"magnetic_order": "antiferromagnetic", "kind_of_order_is_decided_in_this_method": true, "net_moment_μB_per_formula_unit": 0.0, "site_moments_μB": {"Ag": [0.58, -0.58], "F": [0.1, -0.1]}, "list_of_orders": [{"order": "the ground state's order (spins opposed in none of the Ag–Ag pairs at 4.07 Å and all at 5.57 Å)", "energy_meV_per_magnetic_atom": -2.9}, {"order": "spins opposed in all of the Ag–Ag pairs at 4.07 Å and none at 5.57 Å", "energy_meV_per_magnetic_atom": -2.2}, {"order": "spins opposed in half of the Ag–Ag pairs at 4.07 Å and all at 5.57 Å", "energy_meV_per_magnetic_atom": -1.3}, {"order": "spins opposed in half of the Ag–Ag pairs at 4.07 Å and none at 5.57 Å", "energy_meV_per_magnetic_atom": -1.3}, {"order": "parallel spins", "energy_meV_per_magnetic_atom": 0}]}, "ground_state": {"method": "r²SCAN", "program": "dft", "energy_above_hull_meV_per_atom": 0}, "notes_on_the_results": {"notes": ["By their coarse meshes of k-points, the list's energies can be several meV off.", "Spins are parallel out to 4.07 Å, and opposed in all of the Ag–Ag pairs at 5.57 Å and in none at 5.76 Å. The spins form alternating (001) layers, 5.6 Å apart.", "This is the lowest state found from eight collinear starts. The list's distances and energies, per Ag, are from rougher runs with fewer k-points, on the structure relaxed from parallel spins. With the full k-points, and relaxed only where that promised a gain, this state lies 2.9 meV per Ag below parallel spins. Relaxing this order promised next to no gain, so its structure is the one to which the parallel start relaxed. The list leaves out further states, from −1.2 up.", "Without a U, the gap in r²SCAN of a compound with moments on an open d shell can be several times too narrow."]}}